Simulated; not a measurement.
{"formula": "Ba3Ge4P6", "space_group": "P2_1/m", "property": "dielectric response", "method": {"name": "r²SCAN perturbation theory for the field, and r²SCAN+rVV10 finite displacements for the vibrations, at 0 K", "program": "dft", "known_error": "In our tests against measurements, in r²SCAN, electronic permittivities of main-group and closed-shell compounds were typically 4% too high (65 crystals)."}, "notes": ["In our tests on crystals that have gaps under 1.5 eV and no Pb or Bi, the electronic permittivity was up to 40% off.", "The indices and the reflectance, at normal incidence, hold well below the gap and above the vibrations, and the polarisability is by Clausius and Mossotti's relation. A single permittivity is a mean over directions, and the single index and the reflectance follow from the mean electronic permittivity. The principal indices are listed lowest first, and the birefringence is their spread.", "Tensors have x along a and y in the plane of a and b, and a Born tensor is that of the atom at its site's listed position, with a row for each direction of the field. An element's sites are numbered in the structure's order.", "The listed frequencies are harmonic, at Γ and transverse, with each degenerate set given once, and a negative one is imaginary. Stability away from Γ wasn't calculated."], "caution": "Some of these results are doubtful; see the notes after them.", "values": {"static_permittivity": null, "electronic_permittivity": 9.48, "ionic_permittivity": null, "refractive_index": 3.08, "principal_refractive_indices": [3.019, 3.026, 3.191], "birefringence": 0.172, "reflectance_below_the_gap": 0.26, "electronic_polarisability_Å3_per_formula_unit": 57.7, "static_permittivity_tensor": null, "electronic_permittivity_tensor": [[10.2, 0, 0.01], [0, 9.12, 0], [0.01, 0, 9.16]], "born_charges_e": [{"site": "Ba1", "mean": 3.01, "tensor": [[3.52, 0, 0.01], [0, 2.66, 0], [0.01, 0, 2.85]]}, {"site": "Ba2", "mean": 2.79, "tensor": [[1.95, 0, -0.02], [0, 3.03, 0], [0, 0, 3.38]]}, {"site": "Ba3", "mean": 3.22, "tensor": [[3.0, 0, 0.03], [0, 2.88, 0], [0, 0, 3.77]]}, {"site": "Ge1", "mean": 2.2, "tensor": [[2.76, 0, -0.75], [0, 1.94, 0], [-0.02, 0, 1.89]]}, {"site": "Ge2", "mean": 2.08, "tensor": [[2.52, 0, 0.74], [0, 1.89, 0], [0.01, 0, 1.82]]}, {"site": "Ge3", "mean": 1.08, "tensor": [[1.56, 0, 0.01], [0, 0.67, -0.54], [0, 0.26, 1.0]]}, {"site": "P1", "mean": -2.8, "tensor": [[-3.51, 0, 0.11], [0, -1.8, 0], [0.13, 0, -3.1]]}, {"site": "P2", "mean": -2.5, "tensor": [[-2.92, 0, -0.11], [0, -1.73, 0], [-0.13, 0, -2.86]]}, {"site": "P3", "mean": -2.52, "tensor": [[-2.59, 0.49, -0.41], [0.31, -2.55, -0.33], [-0.04, 0.09, -2.43]]}, {"site": "P4", "mean": -2.54, "tensor": [[-2.63, 0.5, 0.4], [0.3, -2.55, 0.32], [0.04, -0.09, -2.45]]}], "infrared_active_frequencies_cm-1": [-38, 33, 62, 64, 72, 75, 81, 83, 88, 95, 102, 110, 114, 118, 142, 144, 145, 155, 184, 188, 196, 212, 216, 245, 300, 321, 323, 324, 325, 330, 341, 346, 348, 357, 363, 371], "permittivity_that_each_adds": null, "other_optical_frequencies_cm-1": [34, 43, 48, 61, 63, 69, 77, 78, 83, 89, 104, 106, 107, 114, 122, 128, 128, 150, 152, 172, 190, 192, 214, 215, 251, 276, 282, 302, 320, 323, 324, 331, 342, 343, 348, 357, 364, 366, 376], "highest_polar_longitudinal_frequency_cm-1": 383}, "structure": {"cell": {"a": 7.689, "b": 7.358, "c": 11.734, "beta": 99.46}, "sites": [["Ba", "2e", 0.0029, 0.25, 0.0135], ["Ba", "2e", 0.4131, 0.25, 0.6491], ["Ba", "2e", 0.9072, 0.25, 0.6364], ["Ge", "2e", 0.3203, 0.25, 0.301], ["Ge", "2e", 0.8303, 0.25, 0.3018], ["Ge", "4f", 0.4763, 0.5745, 0.9063], ["P", "2e", 0.1068, 0.25, 0.4228], ["P", "2e", 0.6035, 0.25, 0.4187], ["P", "4f", 0.197, 0.007, 0.816], ["P", "4f", 0.2888, 0.5067, 0.1832]], "relaxed_in": "r²SCAN+rVV10", "starting_structure": "a guess, made by putting other elements into another crystal's structure, and relaxing or resizing it with learned potentials"}, "ground_state": {"method": "r²SCAN+rVV10", "program": "dft", "energy_above_hull_meV_per_atom": 13, "magnetic_order": "none"}, "notes_on_the_results": {"notes": ["The least direct gap is only 0.71 eV in r²SCAN+rVV10, whose gaps are usually too narrow, so the electronic permittivity and the figures that grow with it may be too large. In our tests r²SCAN's ε∞ was 7% above measurement in GaAs, but 29% in Cu₂O, whose band edge has d states.", "The static permittivity is too unsure to count as a result. A vibration at Γ is imaginary, at 38i cm⁻¹, so in r²SCAN+rVV10 the crystal would distort, unless zero-point motion or heat holds it. The ions' response holds only at a minimum. Moving the atoms along the vibration at 38i cm⁻¹ would lower the space group to P2_1. From the electrons and the real vibrations alone, the static permittivity would be 14.1 along b, and from 15.5 to 16.6 in the plane of a and c, with a mean of 15.4. That leaves out a polar vibration that came out imaginary or at zero, so a real crystal's value may be far higher for a field along that vibration's dipole.", "The lowest optical vibration's kinetic energy is 62% P, 22% Ba and 16% Ge, and the highest one's 68% P and 32% Ge.", "By site, the lowest vibration's kinetic energy is 33% P1, 20% P2 and 16% Ba3.", "The structure's symmetry forbids piezoelectricity.", "The remaining notes are on the crystal's structure and ground state.", "At its size, the gap in r²SCAN+rVV10 is typically 20 to 40% too narrow, by our tests, and can be under half the real one."]}, "run_times": {"this_property": ["r²SCAN+rVV10 finite-difference Γ-point phonons with their ground state, 2 runs (26 atoms): 19 min (60 k-points) and 65 min (224 k-points) on 16 vCPUs (Intel Xeon).", "r²SCAN DFPT permittivity and Born charges with their ground state (26 atoms, 60 k-points, 224-point k-mesh for the density and further k-points of its own for the field's response): 5.5 min on 16 vCPUs (AMD EPYC).", "Together these used 24 vCPU-hours."]}}